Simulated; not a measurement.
{"title": "Selective deposition: binding and first reactions of Et₂S₂ [diethyl disulfide] on bare Mo(110)", "notation": "A star marks what is bound to the surface.", "series": [{"series": "Selective deposition: Et₂S₂ [diethyl disulfide] on each surface", "what_changes": "the surface"}, {"series": "Selective deposition: each inhibitor on bare Mo(110)", "what_changes": "the inhibitor"}], "method": {"slab": "The slab was cut from the bulk crystal, with 4 atomic layers. The lowest 2 are held at the bulk's places. For this record DFT relaxed all but the 32 held atoms of the slab's 64 (Mo₆₄), in a periodic cell of 10.89 by 10.89 Å at 109° (1.12 nm²) that is 27.5 Å high.", "dft": "Plane-wave PAW DFT, with a cutoff of 510 eV (around which the plane waves fade out), a 3×3 mesh of k-points centred on Γ, Gaussian smearing of 0.2 eV and a dipole correction. Each gas is one molecule in a box, at the same cutoff. Structures were converged on r²SCAN+rVV10's own forces, to 0.03 eV/Å unless a doubt says otherwise, by our optimiser, in which a learned potential only chooses the next point. Each energy is then a single point with a search for lower electronic states, magnetic ones included. The values in optB88-vdW, rev-vdW-DF2 and RPBE are such single points on r²SCAN+rVV10's structures, and not those methods' own minima or saddles. RPBE has no dispersion term, so can put a state that dispersion binds, as it does a large adsorbed molecule, far too high.", "search_for_poses": "Poses of the whole molecule were proposed by the learned potential PET-MAD-S 1.6.0 and another learned potential, from 240 starts and by brief heating. DFT relaxed 6 of the lowest. The bound state is the lowest that stayed whole, of those and of the reactions' own starts, and a lower one may exist.", "search_for_reactions": "The sorts of reaction were chosen by rule, from the molecule's groups and the face's sites. Each was searched with the potential PET-MAD (PET-MAD-S 1.6, learned from r²SCAN without spin), with D3(BJ) added, from many docked starts at a few sites of each kind and from the lowest poses, by climbing from half-made bonds and by driving them. DFT followed the likeliest paths of the likeliest sorts, going by their tops and by how firmly their products are held. A product is its own path's, and a lower one may lie at another site. No barrier was searched for between the gas, the bound state and a path's own start. A lower path, or another reaction altogether, may exist.", "states": "All of these are r²SCAN+rVV10's, unless a key names another method. An atom's number is its place in the cell, and a bonded neighbour is any atom within about 1.3 times the sum of the covalent radii, which at a saddle can be a mere contact. Energies count from the surface before the step, with any arriving gas far away. An imaginary wavenumber is from DFT's curvature along a direction that the optimiser's model gave, so its size is a lower limit. Where a molecule has no bound empty level, its LUMO is a state of its box. A d band's centre is taken from 10 eV below the Fermi level to 5 eV above. The dipole is the whole cell's, and is positive where its positive end is on top. Positions are those of the molecule and the atoms that hold it, with the vacuum along +z."}, "known_errors": ["This method's transition states missed our check against measurements: r²SCAN+rVV10 put 18 of 19, mostly of small molecules on silicon and metals, lower against the gas than experiments do, and was off by 0.38 eV on average (76% of their mean size, or 3.7 decades in a rate at 250 °C), and rev-vdW-DF2 by 0.30 eV (59%). A second check judged r²SCAN+rVV10's mean errors by pass marks that we fixed beforehand. Its measurements are mostly of small molecules, and its desorptions mostly of weakly bound ones, near 200 K. The 55 free-energy barriers to desorption from metals were 22% off, mostly too high, which passes, but is no better than guessing one value for all (rev-vdW-DF2 was 30% off, mostly too low, and misses). Without Au and Ag r²SCAN+rVV10's error is 32%, which would miss. The 31 on bare oxides and graphite were 18% off, which passes (rev-vdW-DF2 was 29% off, and misses). The 20 prefactors of desorption were 1.5 decades off, mostly too high, which only just passes, but is no better than guessing one value for all. The 16 free-energy barriers to a first reaction on metals were 26% off, mostly too low, which misses (rev-vdW-DF2 was 26% off, mostly too low, and misses). The 14 free-energy barriers to a layer's decomposition on metals were 51% off, mostly too high, which misses, and is no better than guessing one value for all (rev-vdW-DF2 was 50% off, and misses). The worst was four times too high, in a perfect layer that left its fragments no free site, and 3 more layers gave no value. The 10 chances that a precursor reacts at a collision were 4.2 decades off, too high in 8, which misses, and is no better than guessing one value for all (rev-vdW-DF2 was 4.0 decades off, too high in 8, and misses). About half of those references are our estimates from the dose that saturates a face, whereas the calculation is for its best site. The 12 chances that H₂ or CH₄ reacts at a collision with a metal were 1.6 decades off, too high in 12, which passes (rev-vdW-DF2 was 1.0 decades off, too high in 10, and passes). The 43 full layers' densities were 27% off, which misses. On metals the outcome was right for 42 of 43 molecules that react on heating, and 18 of 27 that leave whole, which misses. Another 5 of its slowest cases hadn't ended. No rate was checked for a precursor of Mo, Ru or Hf, on a native oxide, or for any precursor on a layer.", "In r²SCAN+rVV10, 39 bound states moved by 0.02 eV on average (1% of the binding), and by 0.2 eV at most. The tops of 34 fastest reactions moved by 0.11 eV (11% of the barrier): four were lower by 0.1 to 0.5 eV, and three were higher, the worst by 0.8 and 1.2 eV. Once a slower reaction's top fell by 0.5 eV, which made it the fastest. Both searches share their potentials and their rules for sites, so they can miss the same path.", "Outside the rates, energies are electronic ones, extrapolated to no smearing, with no zero-point, thermal or entropy terms and no spin–orbit coupling. They hold for this slab and coverage, and the slab's size wasn't varied for this case.", "The face is one ideal slab, without steps, defects or impurities other than any that its description names, and it carries one such molecule in each cell.", "These are calculated steps on ideal slabs, and no forecast of whether or where a film grows, even where the methods agree. A rule that we built on such steps called 22 of 50 published cases of selective deposition rightly (44%), where always saying “no selectivity” gets 25."], "binding": {"value": {"quantity": "adsorption energy, which is negative where it binds. With its sign turned it's the barrier to desorption, if none lies in the way of adsorption", "eV": {"r²SCAN+rVV10": -2.41, "optB88-vdW": -2.16, "rev-vdW-DF2": -2.19, "RPBE": -0.69}, "agreement": "The slab's 3 methods with dispersion agree on the sign, and span 0.25 eV, or 10% of r²SCAN+rVV10's value. RPBE, without dispersion, has the same sign as r²SCAN+rVV10."}, "relaxed_poses_above_the_lowest_in_r²SCAN+rVV10_eV": "0.00 (it reacted), 0.00 (it reacted), 0.01 (it reacted), 0.01 (it reacted), 3.25, 3.37. These are the relaxations' own energies, before any search for a lower magnetic state.", "held_by": "3 bonds between its S and the face's Mo", "shortest_distances_Å": {"its S to the face's Mo": 2.38}, "its_most_stretched_bond": "S–S, by 14%", "states": {"the surface alone": {"bonded_neighbours_Å": {"Mo58": "10 Mo at 2.65 to 3.15", "Mo59": "10 Mo at 2.65 to 3.14"}, "bader_charges_e": {"Mo58": -0.07, "Mo59": -0.07}, "work_function_eV": 4.74, "d_band_centres_from_the_fermi_level_eV": {"Mo58": -0.34, "Mo59": -0.34}, "dipole_e_Å": 0.08}, "the free molecule": {"bonded_neighbours_Å": {"S67": "C66 1.83, S68 2.03"}, "bader_charges_e": {"S67": -0.04}, "homo_lumo_gap_eV": {"r²SCAN+rVV10": 4.8}}, "the bound molecule": {"bonded_neighbours_Å": {"Mo58": "S67 2.38, 10 Mo at 2.67 to 3.16", "Mo59": "S67 2.40, 10 Mo at 2.66 to 3.17", "S67": "C66 1.84, S68 2.31, Mo58 2.38, Mo59 2.40, Mo63 3.00"}, "bader_charges_e": {"Mo58": 0.17, "Mo59": 0.17, "S67": -0.42, "sum over the atoms from the gas": -0.58}, "work_function_eV": 4.16, "dipole_e_Å": 0.42}}, "vibrations": {"method": "r²SCAN+rVV10, harmonic, with imaginary wavenumbers written as negative", "moving_atoms": "C4H10S2", "zero_point_energy_less_the_reactants_eV": -0.05, "wavenumbers_per_cm": [3112, 3111, 3079, 3071, 3056, 2996, 2976, 2888, 2744, 2568, 1482, 1473, 1464, 1458, 1455, 1418, 1389, 1384, 1257, 1234, 1232, 1191, 1060, 1057, 1034, 1017, 984, 972, 846, 738, 701, 618, 395, 349, 309, 250, 235, 226, 191, 168, 158, 128, 109, 98, 70, 52, 49, 19]}, "positions_Å": "Mo58 0.97 -2.60 12.64; Mo59 -0.05 0.06 12.66; Mo63 2.75 0.01 12.58; C65 2.92 -1.80 16.23; C66 2.15 -0.63 15.66; S67 0.80 -1.17 14.53; S68 -0.61 -1.62 16.31; C69 -1.72 -2.68 15.40; C70 -2.43 -3.70 16.28; H71 3.42 -2.37 15.44; H72 2.27 -2.48 16.78; H73 3.70 -1.43 16.91; H74 1.66 -0.02 16.42; H75 2.80 0.04 15.07; H76 -2.48 -2.06 14.86; H77 -1.09 -3.24 14.66; H78 -3.04 -3.20 17.04; H79 -1.71 -4.35 16.77; H80 -3.09 -4.31 15.65"}, "reactions": [{"sort": "scission of its S–S bond", "equation": "Et₂S₂ → C₂H₅S* + C₂H₅S*", "reacting_bonds": {"where_the_path's_search_began": "with the molecule's S brought to a Mo atom bonded to ten Mo, and its S to a Mo atom bonded to ten Mo", "bonds_to_break": ["S68–S67"], "pairs_that_the_search_drew_together": ["S68–Mo52", "S67–Mo64"]}, "outcome": "No barrier was found along this path. DFT followed it downhill to the reacted state. It starts 0.57 eV below the reactants apart, with the gas's nearest atom 3.8 Å from one of the surface's.", "values": [{"quantity": "reaction energy with all the products on the surface, from the reactants apart", "eV": {"r²SCAN+rVV10": -5.75, "optB88-vdW": -5.19, "rev-vdW-DF2": -5.26, "RPBE": -3.89}, "agreement": "The slab's 3 methods with dispersion agree on the sign, and span 0.56 eV, or 10% of r²SCAN+rVV10's value. RPBE, without dispersion, has the same sign as r²SCAN+rVV10."}], "states": [{"state": "the path's start", "is": "no minimum, but the point from which DFT's free relaxation began, as the potential's search placed it", "energy_eV": -0.57, "lengths_Å": {"S68–S67": 2.04, "S68–Mo52": 3.83, "S67–Mo64": 3.8}}, {"state": "the path's end", "is": "a minimum", "energy_eV": -5.75, "lengths_Å": {"S68–S67": 5.71, "S68–Mo52": 2.42, "S67–Mo64": 2.42}, "bonded_neighbours_Å": {"Mo52": "S68 2.42, 10 Mo at 2.66 to 3.20", "Mo64": "S67 2.42, 10 Mo at 2.66 to 3.20", "S67": "C66 1.85, Mo64 2.42, Mo59 2.42, Mo60 2.46", "S68": "C69 1.85, Mo52 2.42, Mo53 2.42, Mo56 2.46"}, "bader_charges_e": {"Mo52": 0.13, "Mo64": 0.13, "S67": -0.7, "S68": -0.71, "sum over the atoms from the gas": -1.24}, "work_function_eV": 3.48, "dipole_e_Å": 0.83, "other_bonds_since_the_reactants": "Mo53–S68, Mo56–S68, Mo59–S67 and Mo60–S67 formed"}], "positions_Å": {"the path's end": "Mo52 4.50 2.56 12.61; Mo53 6.36 5.17 12.61; Mo56 7.31 2.53 12.66; Mo59 0.00 -0.04 12.61; Mo60 -0.96 2.61 12.66; Mo64 1.85 2.57 12.61; C65 0.17 3.36 16.45; C66 0.21 1.88 16.16; S67 0.50 1.58 14.35; S68 5.85 3.56 14.35; C69 6.14 3.26 16.16; C70 6.19 1.78 16.45; H71 -0.66 3.84 15.92; H72 1.09 3.85 16.13; H73 0.05 3.53 17.52; H74 1.03 1.37 16.67; H75 -0.72 1.37 16.38; H76 7.09 3.77 16.37; H77 5.33 3.77 16.67; H78 7.01 1.30 15.92; H79 5.26 1.29 16.14; H80 6.31 1.62 17.53"}}], "other_sorts_that_were_searched": [{"sort": "scission of one of its C–H bonds", "equation": "Et₂S₂ → C₄H₉S₂* + H*, by C–H scission", "outcome": "The potential ranked it behind those above, so DFT didn't follow it."}], "rates": {"about": "Rates are by transition-state theory, from each named method's energies on r²SCAN+rVV10's structures, with a value for each temperature. The spread is the range of the methods' logarithms. rev-vdW-DF2 and optB88-vdW are close kin, so their agreement shows little. Gases are ideal, with their translation, rigid rotation, symmetry number and spin. Calculated vibrations are r²SCAN+rVV10's harmonic ones, of the whole molecule and of the surface's light atoms that it engages. A small imaginary one counts as real, and any under 50 cm⁻¹ is raised to that. Every site is taken to cover 0.2 nm², to match the calculated one, to ignore its neighbours and to trap each molecule that strikes it while it's empty. Desorption follows from that by detailed balance. “At once” marks a constant over kT/h, about 10¹³ s⁻¹, where this theory fails and no spread is given. A reaction's rate is how fast an unreacted site is converted for good, if that were its only reaction. A product can fall back until its by-product leaves, or until a further step uses it up, which is assumed to take a second. Only the time that a site spends unreacted is counted, so a rate can exceed that step's. A reaction with no barrier, whose product lies below the bound molecule, is taken straight from the gas, with no wait as that molecule, so its rate is an upper limit. The rate includes the wait for a molecule, so it can't exceed the collisions, and methods that all reach that limit may still differ on the barrier. Tunnelling, other conformers and a weakly bound molecule's free gliding are left out, so the spread isn't the whole error. These are single steps on an ideal face, and not rates of growth.", "celsius": [150, 250, 350, 450], "gas_pressure_Pa": 10, "log10_collisions_with_a_site_per_second": [4.4, 4.3, 4.3, 4.2], "the_whole_molecule": {"vibrations": "calculated", "entropy_of_adsorption_J_per_mol_K_at_250_C_and_1_bar": -180, "desorption": {"log10_prefactor_per_second_at_250_C": 17.5, "arrhenius_activation_energy_eV_at_250_C": {"r²SCAN+rVV10": 2.38, "rev-vdW-DF2": 2.16, "optB88-vdW": 2.13}, "log10_rate_constant_per_second": {"r²SCAN+rVV10": [-10.9, -5.4, -1.8, 0.9], "rev-vdW-DF2": [-8.2, -3.3, 0.1, 2.4], "optB88-vdW": [-7.9, -3.0, 0.3, 2.6], "spread": [3.0, 2.4, 2.1, 1.7]}}, "log10_share_of_sites_taken_if_it_did_not_react": {"r²SCAN+rVV10": [0.0, 0.0, 0.0, 0.0], "rev-vdW-DF2": [0.0, 0.0, 0.0, 0.0], "optB88-vdW": [0.0, 0.0, 0.0, 0.0], "spread": [0.0, 0.0, 0.0, 0.0]}}, "reactions": [{"equation": "Et₂S₂ → C₂H₅S* + C₂H₅S*", "note": "No barrier was found on the path to its product, so its rate is an upper limit.", "vibrations": "calculated", "log10_chance_that_a_colliding_molecule_reacts_before_it_leaves": {"r²SCAN+rVV10": [0.0, 0.0, 0.0, 0.0], "rev-vdW-DF2": [0.0, 0.0, 0.0, 0.0], "optB88-vdW": [0.0, 0.0, 0.0, 0.0], "spread": [0.0, 0.0, 0.0, 0.0]}, "log10_rate_per_site_per_second": {"r²SCAN+rVV10": [4.4, 4.3, 4.3, 4.2], "rev-vdW-DF2": [4.4, 4.3, 4.3, 4.2], "optB88-vdW": [4.4, 4.3, 4.3, 4.2], "spread": [0.0, 0.0, 0.0, 0.0]}}]}, "run_times": ["placing of the adsorbate's starts, by geometry alone: 4 s on 4 vCPUs (AMD EPYC).", "relaxations with a learned potential, and not DFT (80 atoms): 40 s on one shared H100.", "search for poses with the learned potential PET-MAD-S 1.6.0 and D3 (80 atoms): 1,150 s on 16 vCPUs (AMD EPYC).", "r²SCAN+rVV10 relaxation, with the learned potential PET-MAD choosing the steps, 8 runs (64 to 80 atoms): 118 to 2,220 s each on 16 vCPUs (AMD EPYC, Intel Xeon).", "r²SCAN+rVV10 single point, with a search for lower electronic states, 5 runs (64 to 80 atoms): 506 to 1,708 s each on 16 vCPUs (AMD EPYC, Intel Xeon).", "r²SCAN+rVV10 relaxation of a molecule in the DFT code, with the learned potential PET-MAD choosing the steps (16 atoms): 32 s on 8 vCPUs (AMD EPYC).", "r²SCAN+rVV10 single point of a molecule in the DFT code, with a search for lower electronic states (16 atoms): 32 s on 8 vCPUs (AMD EPYC).", "search for the step's paths with the learned potential PET-MAD and D3(BJ), 2 runs (80 atoms): 1,668 to 4,781 s each on 16 vCPUs (AMD EPYC).", "r²SCAN+rVV10 search for saddles and their ends in the DFT code, with the learned potential PET-MAD choosing the steps (80 atoms): 2,347 s on 32 vCPUs (Intel Xeon).", "anneals by molecular dynamics, and relaxations with a learned potential, and not DFT (80 atoms): 28 s on one shared H100.", "rev-vdW-DF2 single point of a molecule in the DFT code, with a search for lower electronic states (16 atoms): 74 s on 8 vCPUs (Intel Xeon).", "optB88-vdW single point of a molecule in the DFT code, with a search for lower electronic states (16 atoms): 60 s on 8 vCPUs (Intel Xeon).", "RPBE single point of a molecule in the DFT code, with a search for lower electronic states (16 atoms): 42 s on 8 vCPUs (Intel Xeon).", "rev-vdW-DF2 single point, with a search for lower electronic states, 3 runs (64 to 80 atoms): 284 to 1,438 s each on 16 vCPUs (AMD EPYC, Intel Xeon).", "optB88-vdW single point, with a search for lower electronic states, 3 runs (64 to 80 atoms): 237 to 973 s each on 16 vCPUs (AMD EPYC, Intel Xeon).", "RPBE single point, with a search for lower electronic states, 3 runs (64 to 80 atoms): 231 to 1,132 s each on 16 vCPUs (AMD EPYC, Intel Xeon).", "r²SCAN+rVV10 force constants by finite differences in the DFT code, 4 runs (80 atoms): 1,794 to 8,386 s each on 16 vCPUs (AMD EPYC, Intel Xeon).", "r²SCAN+rVV10 force constants by finite differences in the DFT code (16 atoms): 843 s on 8 vCPUs (Intel Xeon)."]}